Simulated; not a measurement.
{"formula": "Gd2Mo4O15", "space_group": "P-1", "property": "surface energy and band edges", "of": {"face": "(0 1 0)", "terminations": ["O (out of MoO), with MoO2 at 1.50 Å, O at 2.00 Å, Gd (out of GdMo) at 2.29 Å, O at 2.39 Å, half a plane of O at 2.90 Å, 2 O at 3.03 Å, Mo at 3.17 Å and O at 3.66 Å beneath it as cut", "O, with half a plane of O at 0.65 Å, Mo (out of GdMo) at 1.20 Å, O at 1.59 Å, O at 1.80 Å, Gd at 2.31 Å, 3 O at 2.72 Å, MoO2 at 3.20 Å, Mo (out of MoO) at 3.52 Å and 3 O at 3.82 Å beneath it as cut"]}, "method": {"name": "r²SCAN on a slab", "program": "dft"}, "notes": ["The cut isn't flat, but goes round some atoms.", "The cut breaks 9.9 Gd–O (2.32 to 2.55 Å) and 1.0 Mo–O (2.09 Å) bonds per nm², for the two new faces together.", "The slab's two sides differ, so its energy and stress are their means, and any pair of numbers is in the order of the terminations.", "The slab is bare and stoichiometric. A learned potential (PET-OMat, with Tb for Gd) chose its cut and starting positions, from which r²SCAN relaxed it, with its middle held.", "The remaining notes are on the crystal's structure and ground state.", "The gap in r²SCAN is typically 20 to 30% too narrow, by our tests.", "r²SCAN can choose the wrong magnetic order, or give one to a crystal that really has none."], "caution": "Some of these results are doubtful; see the notes after them.", "values": {"mean_surface_energy_J_per_m2": null, "ionisation_energy_eV": null, "electron_affinity_eV": null}, "structure": {"cell": {"a": 9.344, "b": 10.924, "c": 11.472, "alpha": 104.42, "beta": 109.26, "gamma": 108.98}, "sites": [["Gd", "2i", 0.2142, 0.5561, 0.5894], ["Gd", "2i", 0.2355, 0.7239, 0.1754], ["Gd", "2i", 0.3358, 0.1598, 0.7981], ["Mo", "2i", 0.0664, 0.3687, 0.2023], ["Mo", "2i", 0.0859, 0.8115, 0.4473], ["Mo", "2i", 0.0885, 0.032, 0.1818], ["Mo", "2i", 0.2666, 0.4823, 0.9188], ["Mo", "2i", 0.4153, 0.2771, 0.5187], ["Mo", "2i", 0.4765, 0.0654, 0.1337], ["O", "1a", 0, 0, 0], ["O", "2i", 0.0301, 0.4349, 0.3419], ["O", "2i", 0.0339, 0.6594, 0.4881], ["O", "2i", 0.0529, 0.4204, 0.8865], ["O", "2i", 0.0954, 0.0049, 0.8013], ["O", "2i", 0.1034, 0.1993, 0.666], ["O", "2i", 0.1085, 0.8783, 0.1671], ["O", "2i", 0.1199, 0.7132, 0.9491], ["O", "2i", 0.1485, 0.2452, 0.2251], ["O", "2i", 0.1892, 0.9655, 0.5939], ["O", "2i", 0.2197, 0.51, 0.1984], ["O", "2i", 0.2271, 0.8078, 0.3774], ["O", "2i", 0.2453, 0.1178, 0.3807], ["O", "2i", 0.2896, 0.5169, 0.7825], ["O", "2i", 0.3259, 0.1103, 0.1653], ["O", "2i", 0.3344, 0.3545, 0.9448], ["O", "2i", 0.3324, 0.786, 0.7524], ["O", "2i", 0.3409, 0.4035, 0.5474], ["O", "2i", 0.3836, 0.6447, 0.0655], ["O", "2i", 0.4156, 0.0596, 0.9602], ["O", "2i", 0.4159, 0.6649, 0.5213], ["O", "2i", 0.4535, 0.9268, 0.198], ["O", "2i", 0.4739, 0.2353, 0.6619]], "relaxed_in": "r²SCAN", "starting_structure": "a measured one from the Crystallography Open Database", "slab": {"atoms": 189, "thickness_A": 28.4, "surface_cell": {"a": 9.34, "b": 11.47, "gamma": 70.7}}}, "ground_state": {"method": "r²SCAN", "program": "dft", "energy_above_hull_meV_per_atom": 0, "magnetic_order": "antiferromagnetic", "kind_of_order_is_decided_in_this_method": false}, "notes_on_the_results": {"notes": ["More than 3.5 Å below the face, neighbouring atoms move 0.6 Å against each other as the slab relaxes, so it may no longer be a piece of this crystal. So its figures are unreliable, and none is given as a value.", "The remaining notes are on the crystal's structure and ground state.", "The magnetic order is undecided, since the lowest states are too close to rank with confidence."], "on_the_method": {"known_error": "None applies, since it gives no value."}}, "run_times": {"this_property": ["The learned potential PET-OMat, first guess at the structure, which DFT may not use (63 atoms): 17 s on 4 vCPUs (AMD EPYC).", "The learned potential PET-OMat, screening and relaxations of candidate slabs, 6 runs: from 9 s (at most 96 atoms) to 23 min (at most 200 atoms, 16 faces) on 16 vCPUs, summing to 37 min.", "r²SCAN relaxation in a fixed cell (126 atoms, 4 k-points, spin-polarised, cell with vacuum, 11 steps): 14 s on one H100 GPU.", "r²SCAN relaxation in a fixed cell, 5 runs (4 k-points, spin-polarised, cell with vacuum): from 5.1 min (126 atoms, 8 steps) to 15 min (189 atoms, 13 steps) on 16 vCPUs (AMD EPYC), summing to 50 min.", "r²SCAN single point, 11 runs (spin-polarised): from 81 s (63 atoms, 18 k-points) to 11 min (189 atoms, 6 k-points, cell with vacuum) on 16 vCPUs, summing to 47 min.", "r²SCAN single point (63 atoms, 12 k-points, spin-polarised): 1.8 min on 4 vCPUs (Intel Xeon 6975P-C).", "r²SCAN single point with band energies, 4 runs (spin-polarised): from 34 s (63 atoms, 8 k-points, bands at 1 k-point) to 15 min (189 atoms, 6 k-points, bands at 14 k-points, cell with vacuum) on 16 vCPUs (AMD EPYC), summing to 43 min.", "HSE06 single point with band energies (63 atoms, 4 k-points, bands at 3 k-points, spin-polarised): 2.4 min on 32 vCPUs (AMD EPYC).", "HSE06 single point (126 atoms, 4 k-points, spin-polarised, cell with vacuum): 7.3 h on 32 vCPUs (Intel Xeon).", "Together these used 281 vCPU-hours and 14 s of an H100.", "These runs were for 3 cuts of its faces together."]}}